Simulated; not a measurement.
{"formula": "ZrTiCo2", "space_group": "Cmcm", "property": "Bader charges", "method": {"name": "r²SCAN, with Bader's analysis of the density", "program": "our DFT code", "known_error": "In our tests on over 100 crystals, our DFT code's and VASP's mean charges of an element differed by 0.01 e in the median, and by about 0.3 e at most, in perchlorates, where our DFT code's match a calculation with all the electrons."}, "notes": ["A Bader charge is not an oxidation state: in a salt it's usually smaller, and in an alloy it also counts how the atoms share the space.", "Our own script averages the atoms' charges, and gives any maximum of the density on a bond between two like atoms of a non-metal or metalloid to those atoms.", "Electrons between the atoms, as in an electride, count as an atom's unless the density has a maximum there.", "The remaining notes are on the crystal's structure and ground state.", "r²SCAN puts the magnetic metals Cr, Fe and Co too low in energy beside many of their compounds, so one that has been made can seem unstable, most of all where that element is among its competing phases.", "r²SCAN can give a metal moments that are too large, or that the real one lacks, and can choose the wrong order."], "caution": "The crystal's structure or ground state is in some doubt; see the notes after the results.", "values": {"mean_charges_e": {"Zr": 1.37, "Ti": 1.29, "Co": -1.33}, "mean_basin_volumes_Å3": {"Zr": 13.8, "Ti": 10.6, "Co": 17.8}}, "structure": {"cell": {"a": 6.225, "b": 8.822, "c": 4.364}, "sites": [["Zr", "4c", 0, 0.1306, 0.25], ["Ti", "4c", 0, 0.6189, 0.25], ["Co", "8g", 0.2388, 0.3789, 0.25]], "relaxed_in": "r²SCAN", "starting_structure": "a calculated one from the Alexandria database"}, "ground_state": {"method": "r²SCAN", "program": "our DFT code", "energy_above_hull_meV_per_atom": 37, "magnetic_order": "ferromagnetic"}, "notes_on_the_results": {"notes": ["The remaining notes are on the crystal's structure and ground state.", "The crystal's relaxation moved far from the starting structure.", "The crystal's relaxation began in space group P2_1/m with 8 atoms in the primitive cell, and ended within 0.03 Å of the higher symmetry of space group Cmcm."]}, "run_times": {"this_property": ["Our DFT code, r²SCAN single point with Bader charges (8 atoms, 720 k-points, spin-polarised): 16 s on 16 vCPUs (AMD EPYC)."]}}